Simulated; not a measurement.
{"formula": "La4AuIn", "space_group": "P2_1/m", "property": "relaxed structure and formation energy", "method": {"name": "r²SCAN", "program": "our DFT code", "known_error": "On alloys and other crystals with few anions or none in our tests, it missed measured formation enthalpies by 0.05 eV per atom and volumes by 1.5% on average. Its competing phases and elements may have used any of our builds. Put on one zero, their energies agreed within 0.13 meV per atom in nine of ten, but about one magnetic run in fifty ended in another state."}, "notes": ["A learned potential took the relaxation's first steps, and DFT finished it. No distortion of lower symmetry was looked for, except any that an order of spins or orbitals brings, so the crystal may be unstable against one.", "The values with spin–orbit coupling rest on a further run, with no atom moved. All the others leave it out. In our tests on six compounds, our DFT code and VASP differed by 0.01 eV per atom on average in the coupling's effect on the formation energy.", "The hull is built from a list of measured and predicted phases of these elements, in the same method. Most of those were relaxed by a learned potential and then loosely by DFT, which in a few left the potential's cell as it was.", "In our tests the cohesive energies of 22 transition metals missed by 0.4 eV per atom on average, and a compound carries its elements' errors in proportion.", "The states at the Fermi level are averaged over about 0.1 eV.", "A label such as La1 counts that element's sites, in the structure's order.", "The formation energy is relative to double hcp La, fcc Au and tetragonal In.", "Our list of phases has no other structure of this formula, so none was compared."], "values": {"formation_energy_eV_per_atom": -0.526, "energy_above_hull_meV_per_atom": 37, "cohesive_energy_eV_per_atom": 4.12, "band_gap_eV": 0.0, "states_at_fermi_level_per_eV_per_atom": 1.01, "unenhanced_sommerfeld_coefficient_mJ_per_K2_per_mol_of_atoms": 2.37, "density_g_per_cm3": 7.58, "volume_Å3_per_atom": 31.66, "magnetic_order": "none", "formation_energy_with_spin_orbit_eV_per_atom": -0.538, "band_gap_with_spin_orbit_eV": 0.0, "states_at_fermi_level_with_spin_orbit_per_eV_per_atom": 1.0, "dimensions_of_bonding": 3, "is_polar": false, "nearest_neighbours_Å": {"La–Au": 2.93, "La–In": 3.33}, "neighbours": {"La1": "4 Au (1 at 2.93, 1 at 3.04 and 2 at 3.80 Å), 1 In at 3.33 Å and 9 La at 3.65 to 4.22 Å", "La2": "1 Au at 3.16 Å, 4 In (1 at 3.36, 1 at 3.46 and 2 at 3.70 Å) and 6 La (2 at 3.57, 2 at 3.60 and 2 at 3.62 Å)", "La3": "2 Au at 3.25 and 3.46 Å, 8 La at 3.36 to 4.12 Å and 3 In (1 at 3.46, 1 at 3.49 and 1 at 3.59 Å)", "Au": "9 La at 2.93 to 3.80 Å", "In": "11 La at 3.33 to 3.70 Å"}, "lowest_mixture_of_other_formulas": [{"formula": "La2Au", "space_group": "Pnma", "share_of_atoms": 0.5, "formation_energy_eV_per_atom": -0.632, "structure_is_from": "the Materials Project"}, {"formula": "La5In3", "space_group": "I4/mcm", "share_of_atoms": 0.333, "formation_energy_eV_per_atom": -0.547, "structure_is_by_analogy": true}, {"formula": "La3In", "space_group": "P6_3/mmc", "share_of_atoms": 0.167, "formation_energy_eV_per_atom": -0.392, "structure_is_by_analogy": true}], "energy_above_that_mixture_meV_per_atom": 37}, "structure": {"cell": {"a": 5.659, "b": 7.373, "c": 9.218, "beta": 98.93}, "sites": [["La", "2e", 0.1766, 0.25, 0.0483], ["La", "2e", 0.7905, 0.25, 0.6227], ["La", "4f", 0.323, 0.5225, 0.7262], ["Au", "2e", 0.6604, 0.25, 0.9444], ["In", "2e", 0.2265, 0.25, 0.4134]], "relaxed_in": "r²SCAN", "before_relaxation": {"source": "a calculated one from the Alexandria database", "space_group": "P2_1/m", "cell": {"a": 5.688, "b": 7.306, "c": 9.229, "beta": 99}, "sites": [["La", "2e", 0.1735, 0.25, 0.0507], ["La", "2e", 0.7909, 0.25, 0.6243], ["La", "4f", 0.3199, 0.5226, 0.7251], ["Au", "2e", 0.6562, 0.25, 0.9446], ["In", "2e", 0.2278, 0.25, 0.4149]]}}, "notes_on_the_results": {"notes": ["The La₃In in the mixture lies 6 meV per atom below a measured form, which is in space group Pm-3m (COD 1538828).", "No lower state came from starting with parallel or opposed spins. The first, coarse run had moments, which died in the relaxation."]}, "run_times": {"relaxation_and_ground_state": ["The learned potential PET-MAD, first guess at the structure, which DFT may not use (12 atoms): 11 s on 4 vCPUs (AMD EPYC).", "Our DFT code, r²SCAN single point, 2 runs (12 atoms): 20 s (90 k-points, light settings) and 84 s (24 k-points, spin-polarised) on 4 vCPUs (AMD EPYC).", "Our DFT code, r²SCAN single point, 16 runs (12 atoms): from 18 s (270 k-points) to 1.8 min (90 k-points, spin-polarised, light settings) on 16 vCPUs, summing to 11 min.", "Our DFT code, r²SCAN relaxation, 3 runs (12 atoms): from 31 s (270 k-points, 4 steps) to 2.0 min (112 k-points, spin-polarised, 7 steps) on 16 vCPUs, summing to 4.2 min.", "Our DFT code, r²SCAN single point with band energies (12 atoms, 126 k-points, bands at 208 k-points): 33 s on 16 vCPUs (AMD EPYC).", "Our DFT code, r²SCAN single point with density of states (12 atoms, 60 k-points, 480-point k-mesh for the density of states): 21 s on 16 vCPUs (AMD EPYC).", "Our DFT code, r²SCAN+SOC single point with density of states (12 atoms, 60 k-points, 480-point k-mesh for the density of states): 75 s on 16 vCPUs (AMD EPYC).", "Together these used 4.8 vCPU-hours."]}}